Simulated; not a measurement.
{"formula": "BaWO4", "space_group": "P2_1/c", "property": "band gap", "method": {"name": "HSE06, without phonons or spin–orbit coupling, but for the values that name the coupling", "program": "dft"}, "notes": ["HSE06's band edges were sought on its k-mesh, at points where the ground state's bands lie at or near their edges, and where its own levels pointed to a narrower gap. So a place that symmetry doesn't fix is usually taken from those bands, and is only rough.", "The change that spin–orbit coupling makes to the gap is from HSE06 made self-consistent with it.", "Coordinates of k are in the reciprocal axes of the conventional cell.", "The remaining notes are on the crystal's structure and ground state.", "A real form can lie above another if it is made at high pressure or temperature. DFT can also misrank two forms, as r²SCAN puts rutile above anatase, and hcp Co above bcc."], "values": {"band_gap_eV": 5.16, "gap_type": "indirect", "valence_top_at": "Γ", "conduction_bottom_at": "near k = (0.5, 0.37, 0)", "least_direct_gap_eV": 5.25, "least_direct_gap_at": "near k = (0.5, 0.37, 0)", "band_gap_with_spin_orbit_eV": 5.11, "least_direct_gap_with_spin_orbit_eV": 5.2}, "structure": {"cell": {"a": 7.513, "b": 7.168, "c": 14.758, "beta": 116.23}, "sites": [["Ba", "4e", -0.0002, 0.1539, 0.1574], ["Ba", "4e", 0.4969, 0.5633, 0.8536], ["W", "4e", 0.0112, 0.1563, 0.4186], ["W", "4e", 0.4269, 0.5546, 0.5838], ["O", "4e", 0.1237, 0.0736, 0.5746], ["O", "4e", 0.1437, 0.7515, 0.7056], ["O", "4e", 0.1606, 0.1358, 0.974], ["O", "4e", 0.1779, 0.0232, 0.3875], ["O", "4e", 0.2235, 0.7264, 0.5465], ["O", "4e", 0.3797, 0.0856, 0.1718], ["O", "4e", 0.374, 0.1885, 0.83], ["O", "4e", 0.4223, 0.635, 0.4464]], "relaxed_in": "r²SCAN", "starting_structure": "a calculated one from the Materials Project"}, "ground_state": {"method": "r²SCAN", "program": "dft", "energy_above_hull_meV_per_atom": 35, "band_gap_eV": 4.11, "band_gap_with_spin_orbit_eV": 4.05, "magnetic_order": "none"}, "notes_on_the_results": {"notes": ["The remaining notes are on the crystal's structure and ground state.", "The crystal lies 35 meV per atom above another structure of this formula, one from the Materials Project in space group I4_1/a."], "on_the_method": {"known_error": "In our tests on 35 oxides of early transition metals to which it gave over 4 eV, HSE06's gap was always wider than the measured one, mostly an edge of absorption, by 1.0 eV on average."}}, "run_times": {"this_property": ["HSE06 single point with band energies (48 atoms, 8 k-points, bands at 1 k-point): 42 s on 32 vCPUs (AMD EPYC).", "HSE06+SOC single point with band energies (48 atoms, 8 k-points, bands at 1 k-point): 10 min on 32 vCPUs (Intel Xeon).", "Together these used 6.0 vCPU-hours."]}}